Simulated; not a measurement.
{"film": "amorphous MgAl₂O₄", "guest": "Tl", "charge": "+1", "method": "Plane-wave PAW DFT in our DFT code, at Γ, in fixed periodic cells with one added atom of the guest. Many starts were proposed by a learned potential, and r²SCAN found every structure here, with a cutoff of 330 eV, coarse grids and a held total spin. Energies are single points at those structures, with a free spin and the program's search for lower electronic states, in r²SCAN, r²SCAN+rVV10 and PBEsol at 570 eV, and in HSE06 and DD-PBE0 at 510 eV. (The cutoffs are smooth, and the program's warnings quote their upper ends, 10% higher.) Another method may prefer another site, spin or path than r²SCAN's. DD-PBE0 is PBE0 with 1/ε∞ of exact exchange, here 0.36. A full shell with a wide gap was tested for a magnetic state only in r²SCAN. There is no spin–orbit coupling, and no thermal or zero-point term. A cell's highest filled and lowest empty Kohn–Sham levels are given where they lie at the guest, shifted for its images, which can put them outside the gap.", "cells": "The film is modelled by 6 periodic cells, with no surface, which were chosen from 8 for a low energy and a wide gap. First the learned potential PET-MAD-S 1.6 quenched them from the melt at a median rate of about 60 K/ps, with springs to keep hot anions from pairing. r²SCAN, in an earlier build of our DFT code, then aged each by keeping whichever of over 100 local disturbances lowered it, and r²SCAN+rVV10 relaxed it to zero stress. This record uses 2 of them.", "check_against_measurements": "This film and charge haven't been checked. In the method's main check, which it missed, singly charged ions' barriers in SiO₂ and As₂Se₃ were about a quarter too low. Six looser comparisons were from 56% too low to 31% too high, and four disputed or doubtful measurements were missed by factors of 2 to 9.", "known_errors": "Cells' barriers scatter by a median 21% of their mean. A missed chain leaves a barrier too high, and a missed site too low. Searched twice as hard from another seed, 11 barriers under 2.8 eV moved by a mean of 7% (37% at worst). Higher ones are usually too high: 11 moved by a mean of 12% (39% at worst), mostly downwards. The RPA, at r²SCAN's structures, differed from 113 full shells' barriers by a mean of 4%, and VASP's r²SCAN from 14 barriers by 1%. In cells four times as large, 9 barriers at charge +1 moved by a mean of 1.4%, and 3 other saddles weren't found again. Real films have rarer and deeper traps, and other defects, than a few small cells do.", "film_alone": {"atoms_in_a_cell": {"Al": 30, "Mg": 15, "O": 60}, "density_g_per_cm3": 3.11, "r²SCAN_permittivity_at_Γ_as_a_median_of_three_cells": {"static": 8.49, "optical": 2.79}, "gap_at_Γ_eV": {"r²SCAN": 4.29, "r²SCAN+rVV10": 4.22, "PBEsol": 3.54, "HSE06": 5.33, "DD-PBE0": 7.17}}, "definitions": "A cell's barrier is the highest top on the lowest chain of hops found that takes the guest from its lowest site to a site at least 10 Å away, and counts from the lowest site. The search, in r²SCAN, pulled the guest from the low sites in many directions, ran elastic bands between some of them, converged the saddles that mattered, and relaxed to both sides of each. The other methods were run only at the first site and r²SCAN's one or two highest tops, so they can miss their own highest. It's that atom's own barrier, with no field and no other defect. The charge is the whole cell's, and the barrier has no correction for its images. The film's strain energy is that of its atoms as they stand, with the guest taken away, over the untouched film. Its lasting change compares the last site with the first, each emptied and relaxed. Two of the film's atoms count as bonded up to 0.33 Å over their covalent radii's sum, unless both are Si, Ge, B or P and they share two or more N, O or C neighbours. A bond is listed as broken or made only if their distance also changes by over 0.5 Å, and a metal's contacts with metals, Si or Ge aren't listed.", "this_charge's_mean_energy_over_the_stablest_at_mid-gap_eV": {"r²SCAN": 0.0, "HSE06": 0.0}, "mean_barrier_eV": {"r²SCAN+rVV10": 3.56, "PBEsol": 3.33, "HSE06": 3.45, "DD-PBE0": 3.41}, "methods_spread_percent_of_r²SCAN's": 6, "methods_agree_on_the_cells'_order": true, "rates": {"about": "log₁₀ of the rate a second of such a move, from each method's mean barrier, with an assumed prefactor of 10¹³ a second, no field, and the film and the charge unchanged. An error of 0.2 eV is 1.5 powers of ten at 400 °C.", "100 °C": {"r²SCAN": -34.9, "r²SCAN+rVV10": -35.1, "PBEsol": -32.0, "HSE06": -33.6, "DD-PBE0": -33.1, "r²SCAN's_slowest_and_fastest_cells": [-43.6, -26.2]}, "400 °C": {"r²SCAN": -13.6, "r²SCAN+rVV10": -13.7, "PBEsol": -11.9, "HSE06": -12.8, "DD-PBE0": -12.5, "r²SCAN's_slowest_and_fastest_cells": [-18.4, -8.8]}}, "by_cell": {"cell 1": {"search": "4 paths that a learned potential proposed, 439 pulls and 24 bands met 127 sites and 46 converged saddles, in 16,024 force calls, of which the last 4,921 gained little or nothing.", "barrier_eV": {"r²SCAN": 2.91, "r²SCAN+rVV10": 2.94, "PBEsol": 2.87, "HSE06": 2.76, "DD-PBE0": 2.66}, "r²SCAN": {"lowest_site": {"film's_bonds_changed": {"made": {"Mg–O": 1}}, "neighbours_Å": "O 2.32, O 2.46, O 2.53, Al 2.59", "guest's_Bader_charge_e": 0.6, "cell's_moment_μB": 0, "highest_filled_level": {"over_the_film's_valence_edge_eV": 0.16, "share_on_the_guest": 0.28}, "film's_strain_energy_eV": 1.06, "atoms_within_3.6_Å_of_the_guest_xyz": "O -0.99 -0.83 1.92; O -2.15 -0.69 -0.98; O 0.41 2.48 0.32; Al 2.50 -0.62 -0.27; O 2.28 -0.58 1.61; O 1.60 -2.36 -0.20; Al -0.92 2.61 -0.88; O 1.97 -0.81 -2.05; O -1.47 1.50 -2.14; Al -1.44 -0.23 -2.65; O 2.73 1.15 -0.61; Al -2.24 -1.80 1.11; Al -3.11 0.59 -0.28; O -2.38 2.11 0.23; Mg 0.88 -1.62 2.62; Al 1.00 -2.38 -2.07; O -0.71 -1.90 -2.69; Al 2.15 2.64 0.06; Mg 2.09 1.27 -2.48; Al -1.26 0.28 3.29; O -1.69 -3.11 0.05"}, "highest_top": {"distance_from_the_lowest_site_Å": 7.7, "film's_bonds_changed_since_then": {"broken": {"Al–O": 4, "Mg–O": 4}, "made": {"Al–O": 4, "Mg–O": 5}}, "neighbours_Å": "O 2.23, O 2.48, O 2.65, Al 2.80, Al 2.86", "guest's_Bader_charge_e": 0.63, "cell's_moment_μB": 0, "highest_filled_level": {"over_the_film's_valence_edge_eV": 0.25, "share_on_the_guest": 0.23}, "film's_strain_energy_eV": 4.58, "atoms_within_3.6_Å_of_the_guest_xyz": "O -1.23 0.04 1.86; O -1.62 -1.82 -0.49; O 2.25 1.41 -0.08; Al 2.33 0.36 -1.51; Al -2.22 -1.37 1.14; O 0.95 0.72 -2.60; Al 0.97 2.61 0.64; Mg -1.58 -1.10 -2.31; O 1.03 1.72 2.26; O 2.72 -1.37 -1.06; O -3.21 -0.12 0.41; O -0.92 -2.46 1.97; O 1.70 -1.48 2.45; O 1.07 -3.17 0.03; Al -0.70 -3.26 -0.38; Al -0.34 0.90 3.23; O -2.50 0.69 -2.29; O 0.73 3.27 -1.03; O -0.65 3.31 1.25"}, "hops": [{"top_eV": 2.45, "neighbours_at_the_top_Å": "O 2.39, O 2.41, O 2.50, O 2.63, O 2.68, Al 2.73", "next_site_eV": 0.9, "neighbours_there_Å": "O 2.22, O 2.63, Mg 2.72, Al 2.83, Al 3.14", "guest_moves_Å": 3.6, "film's_largest_move_Å": 1.2, "lesser_sites_passed": 3}, {"top_eV": 1.79, "neighbours_at_the_top_Å": "O 2.32, Mg 2.60, O 2.65, O 2.69, O 2.69, O 2.70", "next_site_eV": 1.0, "neighbours_there_Å": "O 2.34, O 2.42, O 2.49, O 2.51, Mg 2.79", "guest_moves_Å": 3.0, "film's_largest_move_Å": 1.2, "lesser_sites_passed": 3}, {"top_eV": 2.4, "neighbours_at_the_top_Å": "O 2.42, O 2.49, O 2.51, O 2.65, O 2.68, Mg 2.71", "next_site_eV": 1.94, "neighbours_there_Å": "O 2.42, O 2.49, O 2.58, O 2.62, O 2.68", "guest_moves_Å": 0.5, "film's_largest_move_Å": 1.9, "lesser_sites_passed": 2}, {"top_eV": 2.91, "neighbours_at_the_top_Å": "O 2.23, O 2.48, O 2.65, Al 2.80, Al 2.86", "next_site_eV": 0.88, "neighbours_there_Å": "O 2.41, O 2.49, Al 2.59, O 2.65, O 2.68, Al 2.82", "guest_moves_Å": 3.6, "film's_largest_move_Å": 2.9, "lesser_sites_passed": 4}, {"top_eV": 1.12, "top_is": "the highest point of a pull or a band, as no saddle converged", "neighbours_at_the_top_Å": "O 2.48, O 2.53, O 2.64, Al 2.65, Al 2.69, Al 2.96", "next_site_eV": 0.66, "neighbours_there_Å": "O 2.31, O 2.48, O 2.57, Al 2.60, Al 2.87", "guest_moves_Å": 0.3, "film's_largest_move_Å": 0.9, "lesser_sites_passed": 2}, {"top_eV": 1.39, "neighbours_at_the_top_Å": "O 2.34, O 2.42, O 2.47, Al 2.92", "next_site_eV": 0.69, "neighbours_there_Å": "O 2.41, O 2.57, O 2.63, Al 2.78, Mg 2.96, Al 3.13", "guest_moves_Å": 2.4, "film's_largest_move_Å": 1.1, "lesser_sites_passed": 1}], "film's_bonds_changed_at_the_end": {"broken": {"Al–O": 4, "Mg–O": 2}, "made": {"Al–O": 5, "Mg–O": 2}}, "lasting_change_in_the_film_eV": 0.79}}, "cell 2": {"search": "6 paths that a learned potential proposed, 310 pulls and 9 bands met 75 sites and 42 converged saddles, in 8,905 force calls, of which the last 4,924 gained little or nothing.", "barrier_eV": {"r²SCAN+rVV10": 4.18, "PBEsol": 3.8, "HSE06": 4.14, "DD-PBE0": 4.16}, "r²SCAN": {"lowest_site": {"film's_bonds_changed": "none", "neighbours_Å": "O 2.63, O 2.69, Mg 3.19", "guest's_Bader_charge_e": 0.71, "cell's_moment_μB": 0, "highest_filled_level": {"over_the_film's_valence_edge_eV": -0.16, "share_on_the_guest": 0.28}, "film's_strain_energy_eV": 0.4, "atoms_within_3.6_Å_of_the_guest_xyz": "O 1.62 2.07 0.06; O 0.03 1.06 2.48; O -1.14 0.45 -2.43; O 0.12 -2.21 -1.82; O 1.52 0.60 -2.43; O -2.67 1.25 -0.06; O 0.86 -2.68 1.08; O 2.67 -1.35 -0.56; Al -1.19 -1.32 -2.62; Mg 1.95 1.54 1.98; Mg -3.11 -0.68 0.21; O -2.31 -1.07 1.98; Al -1.26 -0.03 3.04; Al 2.41 -1.90 1.19; O -2.54 -1.66 -1.40; Al -2.46 1.40 -1.79; Al 2.42 1.74 -1.53; Mg 1.86 -1.42 -2.41; Al 0.51 -3.32 -0.53; O 3.16 -0.15 1.53"}, "highest_top": {"distance_from_the_lowest_site_Å": 4.3, "film's_bonds_changed_since_then": {"broken": {"Al–O": 3, "Mg–O": 1}, "made": {"Al–O": 1, "Mg–O": 1}}, "neighbours_Å": "O 2.45, O 2.47, O 2.59, O 2.66, Al 2.71, Mg 2.77", "guest's_Bader_charge_e": 0.62, "cell's_moment_μB": 0, "highest_filled_level": {"over_the_film's_valence_edge_eV": -0.03, "share_on_the_guest": 0.26}, "film's_strain_energy_eV": 2.65, "atoms_within_3.6_Å_of_the_guest_xyz": "O -0.21 0.40 -2.41; O -1.01 1.30 1.84; O 1.89 -1.00 -1.47; O -1.50 -2.16 0.40; Al 0.61 2.04 1.68; O 1.94 0.84 1.74; Mg -2.06 0.27 -1.84; Al 0.26 -1.37 -2.47; O 0.08 -1.25 2.58; Al -1.32 -0.04 2.84; O 0.52 3.10 0.35; Al -0.36 -2.70 1.61; Al 1.87 -2.54 -0.55; O -1.88 2.39 -1.23; O -1.54 -1.65 -2.42; Al 1.75 -0.54 2.81; O -3.38 -0.31 -0.47; O 0.48 -3.01 -1.58; Al -3.07 -1.41 0.85; Mg 3.15 0.57 -1.50; O 1.25 -3.21 1.04"}, "hops": [{"top_eV": 1.54, "neighbours_at_the_top_Å": "O 2.61, O 2.67, Mg 3.19", "next_site_eV": 1.16, "neighbours_there_Å": "O 2.52, O 2.61, O 2.62", "guest_moves_Å": 0.1, "film's_largest_move_Å": 2.3, "lesser_sites_passed": 2}, {"top_eV": 2.66, "neighbours_at_the_top_Å": "O 2.31, O 2.64, Mg 2.83, Al 2.94", "next_site_eV": 2.08, "neighbours_there_Å": "O 2.56, O 2.57, O 2.71, Mg 2.82, Al 2.86", "guest_moves_Å": 3.7, "film's_largest_move_Å": 1.0, "lesser_sites_passed": 1}, {"neighbours_at_the_top_Å": "O 2.45, O 2.47, O 2.59, O 2.66, Al 2.71, Mg 2.77", "next_site_eV": 3.31, "neighbours_there_Å": "O 2.19, O 2.37, O 2.54, Al 2.58, O 2.59, Al 2.94", "guest_moves_Å": 1.4, "film's_largest_move_Å": 2.4}, {"top_eV": 3.93, "neighbours_at_the_top_Å": "O 2.24, O 2.54, O 2.61, Al 2.65, Al 2.66, Mg 2.87", "next_site_eV": 2.77, "neighbours_there_Å": "O 2.36, O 2.50, O 2.51, O 2.51, Mg 2.78, Al 2.78", "guest_moves_Å": 3.4, "film's_largest_move_Å": 0.7}, {"top_eV": 3.69, "neighbours_at_the_top_Å": "O 2.22, O 2.46, O 2.63, Al 2.68, Mg 2.71", "next_site_eV": 0.0, "neighbours_there_Å": "O 2.63, O 2.69, Mg 3.19", "guest_moves_Å": 4.5, "film's_largest_move_Å": 0.7}], "film's_bonds_changed_at_the_end": "none", "lasting_change_in_the_film_eV": 0.0}}}, "doubts": ["Some of these results are doubtful; see the notes after them."], "notes_on_the_results": {"doubts": ["In cell 1 the guest leaves the film damaged, so a lower way probably exists, which may be a collective one."]}, "run_times": ["further relaxations at one charge, in r²SCAN at the searches' cutoff, in our DFT code, 2 runs (106 atoms): 42 to 50 s each on one H100.", "a stretch of the search for hops, in r²SCAN at the searches' cutoff, in our DFT code, 5 runs (106 atoms): 338 to 651 s each on one H100.", "searches for saddles and their ends with a learned potential, and not DFT, 4 runs (106 atoms): 340 to 520 s each on one shared H100.", "saddles from proposed paths, in r²SCAN at the searches' cutoff, in our DFT code, 2 runs (106 atoms): 92 to 114 s each on one H100.", "bands that could complete a lower chain, in r²SCAN at the searches' cutoff, in our DFT code, 3 runs (106 atoms): 23 to 32 s each on one H100.", "single points in r²SCAN, with the search for lower states, in our DFT code, 8 runs (105 to 106 atoms): 48 to 356 s each on 8 vCPUs (AMD EPYC 9755).", "single points in r²SCAN, then r²SCAN+rVV10, then PBEsol, with the search for lower states, in our DFT code, 4 runs (106 atoms): 72 to 128 s each on 8 vCPUs (AMD EPYC 9755).", "single points in HSE06, then DD-PBE0, with the search for lower states, in our DFT code, 4 runs (106 atoms): 14 to 21 s each on one H100.", "relaxations of the film with the guest taken out, in r²SCAN at the searches' cutoff, in our DFT code, 2 runs (105 atoms): 116 to 178 s each on 4 vCPUs (AMD EPYC 9755)."]}